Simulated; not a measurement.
{"formula": "CuIn2S4", "space_group": "I-4", "property": "band gap", "method": {"name": "HSE06, without phonons or spin–orbit coupling", "program": "The DFT code, with its own PAW data", "known_error": "In our tests on 44 magnetic insulators of 3d metals, HSE06 missed the measured gap, mostly an edge of absorption, by 0.7 eV on average, and was usually too wide."}, "notes": ["HSE06 with spin–orbit coupling isn't set up here for magnets.", "Spin–orbit coupling, which is left out, may change this gap."], "caution": "The crystal's structure or ground state is in some doubt; see the notes after the results.", "values": {"band_gap_eV": 0.38, "gap_type": null, "least_direct_gap_eV": null, "band_gap_with_spin_orbit_eV": null, "sizes_of_the_largest_moments_within_atomic_spheres_μB": {"Cu": 0.55, "S": 0.11}}, "structure": {"cell": {"a": 5.394, "c": 11.268}, "sites": [["Cu", "2a", 0, 0, 0], ["In", "2b", 0, 0, 0.5], ["In", "2c", 0, 0.5, 0.25], ["S", "8g", 0.216, 0.2518, 0.874]], "relaxed_in": "r²SCAN", "starting_structure": "a calculated one from the Open Quantum Materials Database"}, "ground_state": {"method": "r²SCAN", "program": "dft", "energy_above_hull_meV_per_atom": 101, "band_gap_eV": 0.0, "magnetic_order": "ferromagnetic", "kind_of_order_is_decided_in_this_method": false}, "notes_on_the_results": {"notes": ["By itself the majority spin has a gap of 2.42 eV, and the minority spin one of 0.38.", "The band edges were sought over the whole zone, but the least direct gap wasn't.", "HSE06's state is the lowest that the DFT code found in a search among other orbitals, spin states and valences, in the ground state's cell and magnetic order.", "It lies 28 meV per atom below the state that HSE06 reaches without a search, which has no gap.", "Its electrons have less symmetry than the structure, which wasn't relaxed in that state.", "A distortion would probably widen the gap.", "The search can miss a lower state, and doesn't try orders of the charges or orbitals that need a larger cell.", "The gap is from a k-mesh of 125 points, and changes by under 1% on one of 343.", "The remaining notes are on the crystal's structure and ground state.", "Another structure of this formula, one from the Materials Project in space group Fd-3m, lies 35 meV per atom below the crystal.", "The magnetic order is undecided, since the lowest states are too close to rank with confidence. DFT often gives a metal weak moments that the real one lacks, so this one's may not be real."]}, "run_times": {"this_property": ["HSE06 single point (7 atoms, 5×5×5 k-mesh, spin-polarised): 99 s on 16 vCPUs (Intel Xeon).", "HSE06 search for a lower state of the electrons (7 atoms, 5×5×5 k-mesh, spin-polarised): 5.0 min on 16 vCPUs (Intel Xeon).", "HSE06 single point with a search for the band edges (7 atoms, 5×5×5 k-mesh, spin-polarised): 19 s on 16 vCPUs (Intel Xeon).", "HSE06 single point with a search for the band edges, on a denser k-mesh (7 atoms, 7×7×7 k-mesh, spin-polarised): 62 s on 16 vCPUs (Intel Xeon).", "Together these used 2.1 vCPU-hours."]}}